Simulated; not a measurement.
{"formula": "Au3InAl", "space_group": "P2_1/m", "property": "relaxed structure and formation energy", "method": {"name": "r²SCAN", "program": "our DFT code", "known_error": "On alloys and other crystals with few anions or none in our tests, it missed measured formation enthalpies by 0.05 eV per atom and volumes by 1.5% on average. Its competing phases and elements may have used any of our builds. Put on one zero, their energies agreed within 0.13 meV per atom in nine of ten, but about one magnetic run in fifty ended in another state."}, "notes": ["The values with spin–orbit coupling rest on a further run, with no atom moved. All the others leave it out. In our tests on six compounds, our DFT code and VASP differed by 0.01 eV per atom on average in the coupling's effect on the formation energy.", "The hull is built from a list of measured and predicted phases of these elements, in the same method. Most of those were relaxed by a learned potential and then loosely by DFT, which in a few left the potential's cell as it was.", "In our tests the cohesive energies of 22 transition metals missed by 0.4 eV per atom on average, and a compound carries its elements' errors in proportion.", "The states at the Fermi level are averaged over about 0.1 eV.", "A label such as Au1 counts that element's sites, in the structure's order.", "The formation energy is relative to fcc Au, tetragonal In and fcc Al.", "Our list of phases has no other structure of this formula, so none was compared."], "structure": {"cell": {"a": 5.4, "b": 4.358, "c": 8.08, "beta": 90.77}, "sites": [["Au", "2e", 0.0521, 0.25, 0.2226], ["Au", "2e", 0.1569, 0.25, 0.5783], ["Au", "2e", 0.6584, 0.25, 0.9446], ["In", "2e", 0.5369, 0.25, 0.3392], ["Al", "2e", 0.1628, 0.25, 0.9023]], "relaxed_in": "r²SCAN", "before_relaxation": {"source": "a calculated one from the Alexandria database", "space_group": "P2_1/m", "cell": {"a": 5.559, "b": 4.364, "c": 8.075, "beta": 93.9}, "sites": [["Au", "2e", 0.0353, 0.25, 0.2185], ["Au", "2e", 0.1545, 0.25, 0.5794], ["Au", "2e", 0.6509, 0.25, 0.9196], ["In", "2e", 0.5278, 0.25, 0.3403], ["Al", "2e", 0.1732, 0.25, 0.9101]]}}, "values": {"formation_energy_eV_per_atom": -0.258, "energy_above_hull_meV_per_atom": 48, "cohesive_energy_eV_per_atom": 3.51, "band_gap_eV": 0.0, "states_at_fermi_level_per_eV_per_atom": 0.26, "unenhanced_sommerfeld_coefficient_mJ_per_K2_per_mol_of_atoms": 0.61, "density_g_per_cm3": 12.8, "volume_Å3_per_atom": 19.02, "magnetic_order": "none", "formation_energy_with_spin_orbit_eV_per_atom": -0.269, "band_gap_with_spin_orbit_eV": 0.0, "states_at_fermi_level_with_spin_orbit_per_eV_per_atom": 0.26, "dimensions_of_bonding": 3, "is_polar": false, "nearest_neighbours_Å": {"Au–Al": 2.62, "Au–In": 2.77}, "neighbours": {"Au1": "3 Al at 2.66 Å, 2 In at 2.77 and 2.95 Å and 6 Au at 2.92 to 3.07 Å", "Au2": "1 Al at 2.62 Å, 3 In (2 at 2.81 and 1 at 2.84 Å) and 5 Au (1 at 2.92, 2 at 2.94 and 2 at 3.03 Å)", "Au3": "4 Al (2 at 2.68, 1 at 2.69 and 1 at 2.75 Å), 5 Au (2 at 2.92, 2 at 3.01 and 1 at 3.07 Å) and 3 In (1 at 3.26 and 2 at 3.32 Å)", "In": "8 Au at 2.77 to 3.32 Å, 2 Al at 3.36 Å and 2 In at 3.42 Å", "Al": "8 Au at 2.62 to 2.75 Å [distorted cube]"}, "shortest_distances_of_other_pairs_Å": {"Al–Al": 3.23}, "lowest_mixture_of_other_formulas": [{"formula": "Au7Al4", "space_group": "P2_1/m", "share_of_atoms": 0.4, "formation_energy_eV_per_atom": -0.349, "structure_is_from": "our own calculations"}, {"formula": "AuIn", "space_group": "Cmcm", "share_of_atoms": 0.4, "formation_energy_eV_per_atom": -0.28, "structure_is_from": "our own calculations"}, {"formula": "Au8Al3", "space_group": "R-3c", "share_of_atoms": 0.2, "formation_energy_eV_per_atom": -0.274, "structure_is_from": "the Materials Project"}], "energy_above_that_mixture_meV_per_atom": 48}, "notes_on_the_results": {"notes": ["DFT reaches this structure both by itself and after a learned potential has taken the relaxation's first steps. No distortion of lower symmetry was looked for, except any that an order of spins or orbitals brings, so the crystal may be unstable against one.", "No lower state came from starting with parallel spins."]}, "run_times": {"relaxation_and_ground_state": ["The learned potential PET-MAD, first guess at the structure, which DFT may not use (10 atoms): 15 s on 4 vCPUs (AMD EPYC).", "Our DFT code, r²SCAN single point, 3 runs (10 atoms): from 15 s (168 k-points, light settings) to 17 s (48 k-points, spin-polarised) on 4 vCPUs (AMD EPYC), summing to 49 s.", "Our DFT code, r²SCAN single point, 3 runs (10 atoms): from 9 s (168 k-points, spin-polarised, light settings) to 12 s (480 k-points) on 16 vCPUs (AMD EPYC), summing to 30 s.", "Our DFT code, r²SCAN relaxation, 4 runs (10 atoms): from 11 s (72 k-points, 5 steps) to 30 s (480 k-points, 8 steps) on 16 vCPUs (AMD EPYC), summing to 69 s.", "Our DFT code, r²SCAN single point with band energies (10 atoms, 252 k-points, bands at 324 k-points): 15 s on 16 vCPUs (AMD EPYC).", "Our DFT code, r²SCAN single point with density of states (10 atoms, 96 k-points, 768-point k-mesh for the density of states): 16 s on 16 vCPUs (AMD EPYC).", "Our DFT code, r²SCAN+SOC single point with density of states (10 atoms, 96 k-points, 768-point k-mesh for the density of states): 43 s on 16 vCPUs (AMD EPYC).", "Together these used 50 vCPU-minutes."]}}